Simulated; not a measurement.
{"formula": "Ca6PtO8", "space_group": "Fm-3m", "property": "Seebeck coefficient against doping and temperature", "of": {"carriers": "holes"}, "method": {"name": "Boltzmann equation at a constant relaxation time, on HSE06's bands with spin–orbit coupling, as our own script fitted them to its levels and r²SCAN's", "program": "The DFT code and BoltzTraP2 26.3.1", "known_error": "In our only tests with gaps over 1 eV in r²SCAN, on three oxides and TiCoSb, whose gaps reach 2.2 eV, it fell short of all 14 measured coefficients, typically by a third."}, "notes": ["BoltzTraP2 interpolated the bands from 35 k-points that symmetry leaves distinct, and misses further points near the edges by about 1 meV.", "Each mass is that of one parabolic band with as many holes and the same conductivity or Seebeck coefficient.", "While one sign of carrier conducts, the coefficient depends on how the relaxation time changes with energy, and not on its length. The second set of values has scattering in proportion to the density of states, which in doped crystals missed measurements by more, nearly always falling short, and sometimes had the wrong sign.", "The highest power factor is sought among the dopings of 10¹⁷ to 10²¹ per cm³ that give the coefficient the carriers' own sign, and leave the Fermi level within 0.5 eV of the gap.", "Doping only moves the Fermi level in the static crystal's bands, which is crude at 10²¹ per cm³. Phonon drag and polarons are left out, and whether the crystal can be so doped or so heated isn't calculated.", "The remaining notes are on the crystal's structure and ground state.", "In our tests on compounds of Rh, Ir, Pd, Pt or Au with oxygen or a halogen, the gap in r²SCAN was typically 30 to 50% narrower than HSE06's, which may itself be too wide.", "With spin–orbit coupling a gap in r²SCAN is usually too narrow, so it needn't be nearer the real one than the gap without."], "values": {"net_doping_per_cm3": [1e+18, 1e+19, 1e+20, 1e+21], "seebeck_coefficient_microvolt_per_K": {"300 K": [727, 528, 331, 140], "600 K": [773, 575, 376, 174], "900 K": [788, 590, 391, 188]}, "seebeck_coefficient_with_scattering_by_density_of_states_microvolt_per_K": {"300 K": [678, 480, 285, 117], "600 K": [765, 567, 369, 178], "900 K": [800, 602, 404, 207]}, "conductivity_over_relaxation_time_1e18_per_ohm_m_s": {"300 K": [0.007, 0.07, 0.69, 6.1], "600 K": [0.005, 0.05, 0.49, 4.5], "900 K": [0.0039, 0.039, 0.38, 3.5]}, "fermi_level_below_the_valence_band_top_eV": {"300 K": [-0.16, -0.1, -0.04, 0.03], "600 K": [-0.37, -0.25, -0.13, 0.0], "900 K": [-0.6, -0.42, -0.24, -0.05]}, "conductivity_mass_in_electron_masses": {"300 K": [4.0, 4.0, 4.1, 4.6], "600 K": [5.6, 5.7, 5.7, 6.3], "900 K": [7.3, 7.3, 7.4, 8.0]}, "seebeck_mass_in_electron_masses": {"300 K": [6.1, 6.1, 6.1, 5.5], "600 K": [4.4, 4.4, 4.3, 3.8], "900 K": [3.3, 3.3, 3.2, 2.9]}, "highest_power_factor_over_relaxation_time_1e10_W_per_m_K2_s": {"300 K": 13, "600 K": 14, "900 K": 12}, "doping_at_that_power_factor_per_cm3": {"300 K": 6e+20, "600 K": 8e+20, "900 K": 9e+20}, "seebeck_coefficient_at_that_power_factor_microvolt_per_K": {"300 K": 178, "600 K": 195, "900 K": 198}, "gap_of_these_bands_eV": 3.45}, "structure": {"cell": {"a": 9.444}, "sites": [["Ca", "24d", 0, 0.25, 0.25], ["Pt", "4a", 0, 0, 0], ["O", "8c", 0.25, 0.25, 0.25], ["O", "24e", 0.2206, 0, 0]], "relaxed_in": "r²SCAN", "starting_structure": "a guess, made by putting other elements into another crystal's structure, and relaxing or resizing it with learned potentials"}, "ground_state": {"method": "r²SCAN", "program": "dft", "energy_above_hull_meV_per_atom": 0, "magnetic_order": "none"}, "notes_on_the_results": {"notes": ["The bands are r²SCAN's, corrected by a fit to HSE06's own levels at 33 k-points. Near the edges the fit misses a point that is left out of it by about 1 meV, on average.", "The bands have a gap of 3.45 eV, against a gap of 2.11 eV in r²SCAN with spin–orbit coupling.", "Within 0.3 eV of their top, the valence bands have maxima at X (3 valleys). Valleys with a barrier of under 15 meV between them count as one."]}, "run_times": {"this_property": ["r²SCAN+SOC single point with band energies, 2 runs (15 atoms, 4×4×4 k-mesh): 12 s (bands at 16 k-points) and 19 s (bands at 40 k-points) on 16 vCPUs (AMD EPYC).", "r²SCAN+SOC single point with band energies, 2 runs (15 atoms, 4×4×4 k-mesh, bands at 3 k-points): 17 to 19 s each on 4 vCPUs (AMD EPYC).", "Gaussian-process model of a hybrid's correction to the bands, 3 runs: 1 to 2 s each on 4 vCPUs (AMD EPYC), summing to 4 s.", "HSE06+SOC single point with band energies, 2 runs (15 atoms, 16 k-points, light settings): 61 s (bands at 12 k-points) and 96 s (bands at 18 k-points) on 16 vCPUs (AMD EPYC).", "BoltzTraP2, band interpolation and Boltzmann transport (15 atoms, 5 bands, 35 irreducible k-points): 5 s on 4 vCPUs (AMD EPYC).", "BoltzTraP2, band interpolation and search for valleys (15 atoms, 5 bands, 35 irreducible k-points): 3 s on 4 vCPUs (AMD EPYC).", "Together these used 53 vCPU-minutes."]}}